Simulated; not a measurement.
{"formula": "SrPtGe3", "space_group": "I4mm", "property": "surface energy and work function", "of": {"face": "(0 0 1)", "terminations": ["Sr, with Ge at 0.99 Å beneath it as cut", "Pt, with 2 Ge at 1.11 Å beneath it as cut"]}, "method": {"name": "r²SCAN on a slab", "program": "dft", "known_error": "In our r²SCAN tests, work functions were 0.2 eV too low on average and up to 0.7 (37 faces of 16 crystals), and five elements' mean surface energies within 21% of measurement; compounds' are untested."}, "notes": ["The surface stress is rough: in our test on one face of a metal, it went from 0.8 to 1.9 N/m with the mesh and the thickness.", "The cut breaks 19.7 Sr–Ge (3.44 Å), 19.7 Sr–Pt (3.52 Å) and 4.9 Pt–Ge (2.48 Å) bonds per nm², for the two new faces together.", "The slab's two sides differ, so its energy and stress are their means, and any pair of numbers is in the order of the terminations.", "The slab is bare and stoichiometric. A learned potential (PET-OMat) chose its cut and starting positions, from which r²SCAN relaxed it, with its middle held. A reconstruction may have been missed, and no other thickness was tried.", "The values leave out spin–orbit coupling."], "caution": "Some of these results are doubtful; see the notes after them.", "values": {"mean_surface_energy_J_per_m2": 1.13, "work_function_eV": [2.31, 4.9], "mean_tensile_surface_stress_averaged_over_directions_N_per_m": -0.1, "outer_atoms_move_out_from_slab_middle_A": [{"Sr": -0.22}, {"Pt": -0.18}]}, "structure": {"cell": {"a": 4.504, "c": 10.152}, "sites": [["Sr", "2a", 0, 0, 0], ["Pt", "2a", 0, 0, 0.3534], ["Ge", "2a", 0, 0, 0.5973], ["Ge", "4b", 0, 0.5, 0.244]], "relaxed_in": "r²SCAN", "starting_structure": "a calculated one from the Materials Project", "slab": {"atoms": 15, "thickness_A": 15.2, "surface_cell": {"a": 4.5, "b": 4.5, "gamma": 90.0}}}, "ground_state": {"method": "r²SCAN", "program": "dft", "energy_above_hull_meV_per_atom": 0, "magnetic_order": "none"}, "notes_on_the_results": {"notes": ["The final run, on a finer mesh than the relaxation's, leaves forces of up to 0.12 eV/Å, so the moves are rough.", "Another cut of this face gives 1.07 J/m², as the mean of its two sides."]}, "run_times": {"this_property": ["The learned potential PET-OMat, first guess at the structure, which DFT may not use (5 atoms): 6 s on 4 vCPUs (AMD EPYC).", "The learned potential PET-OMat, screening and relaxations of candidate slabs, 3 runs (at most 112 atoms): from 31 s (1 face) to 2.9 min (12 faces) on 16 vCPUs (AMD EPYC), summing to 3.9 min.", "r²SCAN relaxation in a fixed cell, 5 runs (cell with vacuum): from 12 s (15 atoms, 64 k-points, 4 steps) to 2.1 min (40 atoms, 35 k-points, 4 steps) on 16 vCPUs (AMD EPYC), summing to 4.7 min.", "r²SCAN single point, 7 runs: from 31 s (5 atoms, 2,088 k-points) to 3.0 min (40 atoms, 70 k-points, cell with vacuum) on 16 vCPUs (AMD EPYC), summing to 8.5 min.", "r²SCAN single point, 3 runs: from 43 s (15 atoms, 144 k-points, cell with vacuum) to 2.0 min (5 atoms, 2,304 k-points) on 4 vCPUs, summing to 4.3 min.", "Together these used 4.9 vCPU-hours.", "These runs were for 5 cuts of its faces together."]}}